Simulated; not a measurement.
{"series": "Ti in place of the oxide's cation, in a stack of monoclinic HfO₂(001) between Ti₃AlC(001) electrodes, by its depth", "what_changes": "its depth", "about": "These values are gathered from the members' own records, and the series may have further members that aren't given here. A pair of members is compared in the methods that have both. The methods disagree on it if two put it in opposite orders, each by more than any stated margin, and it's otherwise too close to tell if one is within that margin. Signs are counted likewise. A percentage is null where the mean size is within the margin. Agreement between methods doesn't show that they're right.", "quantities": [{"quantity": "the formation energy at the electrode's Fermi level, with atoms from their elements, in eV", "methods_and_checks": ["Plane-wave PAW DFT, with waves that fade out about a cutoff of 510 eV and end at 561, a shifted 2×2×1 k-mesh and 0.2 eV of Gaussian smearing, extrapolated to none. The meta-GGA r²SCAN relaxed all the atoms, and so did the screened hybrid HSE06 for a defect that was put over 3.5 Å into the oxide. The other values, with the meta-GGA LAK's and the GGA PBEsol's, are single points on r²SCAN's structures. Each functional's last run had a search for lower electronic states, and a free spin unless a note says otherwise. A hybrid gives the oxide the widest gap of these, and is the least suited to the metal. Against 10 measured barriers for electrons, in stacks with stoichiometric interfaces, HSE06 was 1.34 eV off on average (42% of their size), mostly too low. That failed our check, as it did no better between like cases than predicting no change. Against 8 measured barriers for electrons, in stacks with oxidised interfaces, HSE06 was 0.80 eV off on average (25% of their size), mostly too low. That failed our check, as it did no better between like cases than predicting no change. A defect's shift of the barrier had the measured sign in 9 of 9 cases in HSE06, as a median over sites, though 7 of those medians were under 0.1 eV. No formation energy or size of a shift was checked. The cell is neutral, so any charge on the defect comes from the electrodes, whose Fermi level sets it. Every value is for this cell's 7.5 × 10¹³ defects per cm², with no correction to a lone defect. Inside the oxide that density favours smaller charges, lowers a positive defect's levels and raises a negative one's. No value has vibrations or temperature."], "members": [{"member": "3.0 Å from the electrode's outer plane at interface 1, where Hf114 had six O", "note": "The barrier's shift is this form's, and not the defect's in general. In r²SCAN another form is 0.07 eV higher, and at this cell's density shifts it by +0.34 eV instead of +0.18. In PBEsol the oxide's inner atoms hold a little charge at the Fermi level, in the tails of the electrode's states or in states of their own. With a free spin HSE06 makes a false magnet of this electrode (0.12 μB on its average atom), which its values here include. In HSE06 the spins of far atoms differ from the clean stack's, which adds noise to that energy.", "HSE06": 0.44, "LAK": 0.73, "r²SCAN": 0.83, "PBEsol": 1.02}, {"member": "8.4 Å from the electrode's outer plane at interface 2, in the monoclinic HfO₂, where Hf197 had seven O", "note": "Its charge state is −1 in HSE06, LAK and r²SCAN. With a free spin HSE06 makes a false magnet of this electrode (0.12 μB on its average atom), which its values here include. In HSE06 and LAK the spins of far atoms differ from the clean stack's, which adds noise to that energy.", "HSE06": 0.66, "LAK": 1.01, "r²SCAN": 1.12}], "agreement": {"margin": 0.05, "all methods": {"on_each_member's_sign": {"agree": 2, "disagree": 0}, "on_each_pair's_order": {"agree": 1, "disagree": 0}}, "LAK against HSE06": {"on_each_member's_sign": {"agree": 2, "disagree": 0}, "on_each_pair's_order": {"agree": 1, "disagree": 0}, "mean_difference": 0.32, "mean_absolute_difference_as_percent_of_the_mean_size": 58.2, "mean_absolute_difference_in_changes_between_members_as_percent_of_their_mean_size": 27.3}, "r²SCAN against HSE06": {"on_each_member's_sign": {"agree": 2, "disagree": 0}, "on_each_pair's_order": {"agree": 1, "disagree": 0}, "mean_difference": 0.425, "mean_absolute_difference_as_percent_of_the_mean_size": 77.3, "mean_absolute_difference_in_changes_between_members_as_percent_of_their_mean_size": 31.8}}}]}